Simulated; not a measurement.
{"what": "The passage of one Se atom through monolayer h-BN with a single N vacancy.", "series": ["Non-metal atoms through monolayer h-BN with a single N vacancy (the atom changes)", "Se atoms through openings in monolayer h-BN (the opening changes)"], "method": "Plane-wave PAW DFT in VASP 6.6.1, with Gaussian smearing of 0.01 eV, and a correction of the energy for the cell's dipole. Structures, and every value that names no other method, are from r²SCAN+rVV10 on Γ alone, at its own lattice constant. Structures, paths and vibrations are on quicker settings (450 eV, coarser grids and softer datasets), and the values under energies are single points at 500 eV. At each minimum and top the next lower total moment was tried too. So was the next higher, if the free guest and the empty sheet have that much, if moments were opposed, or if the gap for turning a spin was under 1.2 eV. Where a low-lying state had two or more unpaired electrons on separate atoms, one start with those opposed was tried as well. The values of HSE06+D3(BJ), rev-vdW-DF2, RPBE+D3(0) are single points at those structures, from r²SCAN+rVV10's lowest spin state and any of another total within 0.4 eV, and not their own minima or saddles. D3 is added by the library dftd3, with no three-body term. The periodic cell is neutral, with one guest, and the sheet free-standing, with no substrate or field. Spin is collinear, with no spin–orbit coupling. Energies are static, with no zero-point or thermal terms, except where they say so.", "search": "The learned potential PET-MAD-S 1.6 proposed the structures: it dropped the atom on up to ten spots of each face (or of one, where they're alike) and put it at 16 random places in the sheet, all within 2.3 Å of the defect's middle, and relaxed 14 ways through, of which 1 had its minima relaxed in DFT. The minima and tops given here were then relaxed in r²SCAN+rVV10, with every atom free and the cell fixed, by our own optimiser. A hop's images were roughly relaxed across it, each with a spring to its proposed place, and its saddle was then converged with no spring. A saddle's order was tested only in the guest's own vibrations. The atom was also dropped into the widest channel in r²SCAN+rVV10 itself, and straight over the potential's best landing if that lay within the sheet and no other drop had reached it. The path is the lowest over all those hops, which may be joined through copies by symmetry. Hops that looked far lower than the highest weren't climbed. No path was tried on which the atom stays behind in place of one of the sheet's, or carries one away, so a lower route may exist.", "lab_check": "This kind missed its only measured barrier: r²SCAN+rVV10 gives 4.2 eV for H through flat graphene, four times the 1.0 eV that one lab infers for it (Sun et al., arXiv:1912.09220), perhaps of another process. H's binding to graphene is within 3% of a value inferred from its lifetime on graphite, and Si's bond in graphene's vacancy within 4% of its imaged length. Six of seven observed sites or moments are right. The exception is H on h-BN, which is seen on B in a thin film, and here rests unbonded. Nothing is checked for the chalcogenides, or for a barrier at a defect.", "known_errors": "The search can miss a lower path or minimum. Two random cases that were searched again, harder and from another seed, gave the same within 1 meV, which is too few to say how often. The cell's size is still untested for atoms. The other functionals are at the main one's lattice constant, so part of their spread is strain. In graphene and h-BN, RPBE gains about 0.8 eV for each Å by which the sheet's bonds lengthen in all, which can be most of a low barrier, and rev-vdW-DF2 a third of that. ", "definitions": "A minimum counts if the guest has pulled none of the sheet's atoms from its place and lies within 3.1 Å of the defect's axis, or else only where no other was found. A landing is the lowest such one that an atom dropped from that side relaxed into, which can lie within the sheet, or any lower one on the paths at over 0.5 Å from the middle on that side, if the way from there has the same top. A barrier is the path's top over that landing, so it leaves out the energy to get away again afterwards. The binding energy is the free atom's and the empty sheet's, less that of the deepest minimum that counts, which needn't lie on the path. A height is over the sheet's middle plane, as that lies about the atom. ", "empty_sheet": {"cell": "B36N35", "lattice_constant_A": 2.498, "faces_are_alike": false, "widest_straight_channel_radius_to_the_nuclei_A": 1.39, "buckling_A": 0.51, "cell_moment_muB": {"r²SCAN+rVV10": 1.0, "HSE06+D3(BJ)": 1.0, "rev-vdW-DF2": 1.0, "RPBE+D3(0)": 1.0}, "gap_between_the_cells_levels_at_Γ_eV": {"r²SCAN+rVV10": 1.53, "HSE06+D3(BJ)": 1.85}, "about": "It was relaxed from the lowest form that an earlier search, in our DFT code, had found from starts near the plain cut. One whose atoms have hopped to other sites could be lower.", "largest_move_as_the_opening_relaxed_A": 0.36}, "free_atom_moment_muB": {"r²SCAN+rVV10": 2.0, "HSE06+D3(BJ)": 2.0, "rev-vdW-DF2": 2.0, "RPBE+D3(0)": 2.0}, "outcome": "In r²SCAN+rVV10 the top lies 1.5 eV under the free atom, so the barrier and any rate are only those of moving between two bound sites, and not of getting free. In r²SCAN+rVV10 the opening holds the atom 4.4 eV more tightly than the perfect sheet's face does, so getting away costs more than passing.", "energies": {"barrier_from_above_eV": {"r²SCAN+rVV10": 3.34, "HSE06+D3(BJ)": 3.26, "rev-vdW-DF2": 3.42, "RPBE+D3(0)": 3.58}, "barrier_from_below_eV": {"r²SCAN+rVV10": 3.34, "HSE06+D3(BJ)": 3.26, "rev-vdW-DF2": 3.42, "RPBE+D3(0)": 3.58}, "binding_energy_eV": {"r²SCAN+rVV10": 4.88, "HSE06+D3(BJ)": 5.03, "rev-vdW-DF2": 4.8, "RPBE+D3(0)": 4.45}, "top_over_the_free_atom_eV": {"r²SCAN+rVV10": -1.55, "HSE06+D3(BJ)": -1.77, "rev-vdW-DF2": -1.38, "RPBE+D3(0)": -0.87}, "deepest_minimum_over_an_adatom_on_the_perfect_sheet_eV": {"r²SCAN+rVV10": -4.44, "HSE06+D3(BJ)": -4.55, "rev-vdW-DF2": -4.13, "RPBE+D3(0)": -4.04}, "top_over_an_adatom_on_the_perfect_sheet_eV": {"r²SCAN+rVV10": -1.1, "HSE06+D3(BJ)": -1.29, "rev-vdW-DF2": -0.71, "RPBE+D3(0)": -0.46}}, "agreement": {"barrier_from_above": "The 4 functionals span 0.32 eV (10% of r²SCAN+rVV10's value), and agree on the sign.", "binding_energy": "The 4 functionals span 0.58 eV (12% of r²SCAN+rVV10's value), and agree on the sign.", "top_over_the_free_atom": "The 4 functionals span 0.90 eV (58% of r²SCAN+rVV10's value), and agree on the sign."}, "the_guest's_vibrations_per_cm": {"about": "Harmonic, and negative where imaginary. The sheet is held still, so the top's lowest, which is taken as the one along the path, can be real. Those under about 100, or 200 for H, are within the noise.", "at_the_landing_from_above": [199, 200, 209], "at_the_top": [-116, 394, 413]}, "what_zero_point_energy_would_add_to_the_barrier_eV": 0.01, "rates": {"about": "Passages a second of an atom at the upper landing, by harmonic transition-state theory with no tunnelling: the prefactor times exp(−barrier/kT). The prefactor has only the guest's own vibrations and zero-point energy, with the sheet held still and soft or imaginary modes taken as at least 50 cm⁻¹, so it's rough, by a factor of ten or more. It leaves out getting away on the far side, and the atom's leaving, pairing or etching the sheet by easier ways.", "at_25_C": {"log10_of_the_prefactor_per_s": 12.1, "log10_of_the_rate_per_s": {"r²SCAN+rVV10": -44.4, "HSE06+D3(BJ)": -43.0, "rev-vdW-DF2": -45.7, "RPBE+D3(0)": -48.4}, "spread_in_decades": 5.4}, "at_400_C": {"log10_of_the_prefactor_per_s": 12.2, "log10_of_the_rate_per_s": {"r²SCAN+rVV10": -12.8, "HSE06+D3(BJ)": -12.2, "rev-vdW-DF2": -13.4, "RPBE+D3(0)": -14.6}, "spread_in_decades": 2.4}}, "landing_from_above": {"height_A": 1.59, "nearest_neighbours_A": {"B": [2.06, 2.06, 2.06]}, "moment_in_the_guest's_paw_sphere_muB": 0.07, "guest_bader_charge_e": -0.93, "largest_move_of_a_sheet_atom_A": 0.86, "cell_moment_muB": {"r²SCAN+rVV10": 1.0, "HSE06+D3(BJ)": 1.0, "rev-vdW-DF2": 1.0, "RPBE+D3(0)": 1.0}, "gap_between_the_cells_levels_at_Γ_eV": {"r²SCAN+rVV10": 1.17, "HSE06+D3(BJ)": 1.43}}, "landing_from_below": {"height_A": -1.59, "nearest_neighbours_A": {"B": [2.06, 2.06, 2.06]}, "moment_in_the_guest's_paw_sphere_muB": 0.07, "guest_bader_charge_e": -0.93, "largest_move_of_a_sheet_atom_A": 0.66, "cell_moment_muB": {"r²SCAN+rVV10": 1.0, "HSE06+D3(BJ)": 1.0, "rev-vdW-DF2": 1.0, "RPBE+D3(0)": 1.0}, "gap_between_the_cells_levels_at_Γ_eV": {"r²SCAN+rVV10": 1.17, "HSE06+D3(BJ)": 1.42}}, "top_of_the_path": {"height_A": 0.06, "nearest_neighbours_A": {"B": [1.82, 1.82, 1.89]}, "moment_in_the_guest's_paw_sphere_muB": 0.01, "guest_bader_charge_e": -1.25, "largest_move_of_a_sheet_atom_A": 1.74, "cell_moment_muB": {"r²SCAN+rVV10": 1.0, "HSE06+D3(BJ)": 1.0, "rev-vdW-DF2": 1.0, "RPBE+D3(0)": 1.0}, "gap_between_the_cells_levels_at_Γ_eV": {"r²SCAN+rVV10": 1.85, "HSE06+D3(BJ)": 2.28}, "energy_of_deforming_the_sheet_alone_eV": 3.61}, "path": {"about": "From above to below, in r²SCAN+rVV10 on the quicker settings. Energies count from the landing from above, and the images' include the smearing's entropy. Images are only roughly relaxed, on springs, and can lie a few per cent over a saddle. Of two humps in a hop that mirror each other only one was climbed.", "steps": [{"minimum_eV": 0.0, "height_A": 1.59, "nearest_neighbours_A": {"B": [2.06, 2.06, 2.06]}}, {"hop": "climbed", "top_eV": 3.33, "images_height_A": [1.59, 1.14, 0.68, 0.06, -0.34, -0.83, -1.28, -1.59], "images_eV": [0.0, 0.88, 2.4, 3.33, 3.03, 2.05, 0.64, 0.0], "images_cell_moment_muB": [1.0, 1.0, 1.0, 1.0, 1.0, 1.0, 1.0, 1.0]}, {"minimum_eV": 0.0, "height_A": -1.59, "nearest_neighbours_A": {"B": [2.06, 2.06, 2.06]}}], "crosses_this_far_from_the_axis_A": 0.1}, "structures": {"about": "Cartesian positions in Å, from r²SCAN+rVV10, of the guest and then of 24 of the sheet's atoms about its way.", "cell": [[14.99, 0.0, 0.0], [-7.495, 12.982, 0.0], [0.0, 0.0, 14.0]], "empty": ["B -1.09 0.70 0.12", "B -2.47 2.87 -0.01", "N -1.21 2.14 -0.03", "B 1.24 -3.60 -0.14", "B 0.00 -1.43 -0.36", "N 1.23 -2.14 -0.18", "B 1.09 0.70 0.12", "N 2.39 0.00 0.15", "B 0.00 2.91 -0.06", "N 1.21 2.14 -0.03", "N 0.00 4.34 -0.09", "B 2.47 -1.44 0.01", "N 3.73 -2.15 0.04", "B 3.68 0.71 0.13", "B 2.47 2.87 -0.01", "N 3.72 2.15 0.08", "N -3.73 -2.15 0.04", "B -3.68 0.71 0.13", "N -2.39 0.00 0.15", "N -3.72 2.15 0.08", "B -1.24 -3.60 -0.14", "N 0.00 -4.33 -0.16", "B -2.47 -1.44 0.01", "N -1.23 -2.14 -0.18"], "landing_from_above": ["Se 0.00 0.00 1.89", "B -1.32 0.76 0.49", "B -2.50 2.89 0.06", "N -1.25 2.18 0.25", "B 1.25 -3.61 0.05", "B 0.00 -1.52 0.49", "N 1.26 -2.17 0.24", "B 1.31 0.76 0.49", "N 2.51 -0.01 0.25", "B 0.00 2.90 0.20", "N 1.25 2.18 0.25", "N 0.00 4.33 0.04", "B 2.51 -1.45 0.19", "N 3.75 -2.17 0.03", "B 3.75 0.72 0.06", "B 2.50 2.89 0.07", "N 3.75 2.16 0.02", "N -3.75 -2.17 0.03", "B -3.75 0.72 0.06", "N -2.51 -0.01 0.24", "N -3.75 2.16 0.02", "B -1.25 -3.61 0.05", "N 0.00 -4.32 0.01", "B -2.51 -1.45 0.19", "N -1.26 -2.17 0.24"], "landing_from_below": ["Se 0.00 0.00 -1.89", "B -1.32 0.76 -0.49", "B -2.50 2.89 -0.06", "N -1.25 2.18 -0.25", "B 1.25 -3.61 -0.06", "B 0.00 -1.52 -0.50", "N 1.26 -2.17 -0.25", "B 1.32 0.76 -0.49", "N 2.51 -0.01 -0.25", "B 0.00 2.90 -0.20", "N 1.25 2.18 -0.25", "N 0.00 4.33 -0.04", "B 2.51 -1.45 -0.19", "N 3.75 -2.17 -0.04", "B 3.75 0.72 -0.06", "B 2.50 2.89 -0.06", "N 3.75 2.16 -0.02", "N -3.75 -2.17 -0.04", "B -3.75 0.72 -0.06", "N -2.51 -0.01 -0.24", "N -3.75 2.16 -0.02", "B -1.25 -3.61 -0.06", "N 0.00 -4.33 -0.01", "B -2.51 -1.45 -0.19", "N -1.26 -2.17 -0.24"], "top_of_the_path": ["Se 0.00 -0.11 0.62", "B -1.53 0.88 0.57", "B -2.55 2.95 0.05", "N -1.31 2.26 0.32", "B 1.29 -3.66 0.34", "B 0.00 -1.86 1.32", "N 1.34 -2.31 0.78", "B 1.53 0.88 0.58", "N 2.65 0.01 0.57", "B 0.00 2.92 0.21", "N 1.31 2.26 0.33", "N 0.00 4.33 -0.05", "B 2.54 -1.49 0.54", "N 3.76 -2.17 0.17", "B 3.83 0.73 0.20", "B 2.55 2.95 0.06", "N 3.78 2.18 0.03", "N -3.76 -2.17 0.16", "B -3.83 0.73 0.18", "N -2.65 0.01 0.56", "N -3.78 2.18 0.01", "B -1.29 -3.66 0.34", "N 0.00 -4.36 0.24", "B -2.54 -1.49 0.53", "N -1.34 -2.30 0.77"]}, "run_times": ["r²SCAN+rVV10 relaxations of the perfect sheet's unit in VASP, at eight lattice constants (2 atoms): 412 s on 8 vCPUs (AMD EPYC).", "r²SCAN+rVV10 relaxation in VASP, with any trials of other spin states, 6 runs (71 to 72 atoms): 1,248 to 9,404 s each on 16 vCPUs (AMD EPYC, Intel Xeon).", "a search for resting places and paths, by the learned potential PET-MAD-S 1.6 (72 atoms): 637 s on 8 vCPUs (AMD EPYC).", "r²SCAN+rVV10 relaxation of one image across its path, in VASP, 6 runs (72 atoms): 1,100 to 2,870 s each on 16 vCPUs (AMD EPYC, Intel Xeon).", "r²SCAN+rVV10 search for a saddle in VASP, with the guest's vibrations and any trials of other spin states there (72 atoms): 4,140 s on 16 vCPUs (AMD EPYC).", "single points in VASP, with any trials of other spin states, by r²SCAN+rVV10, rev-vdW-DF2, RPBE+D3(0), 4 runs (71 to 72 atoms): 803 to 2,487 s each on 16 vCPUs (AMD EPYC, Intel Xeon).", "single points in VASP, with any trials of other spin states, by r²SCAN+rVV10, HSE06+D3(BJ), 4 runs (71 to 72 atoms): 540 to 1,093 s each on 32 vCPUs (AMD EPYC, Intel Xeon).", "single points in VASP, with any trials of other spin states, by r²SCAN+rVV10 (71 atoms): 667 s on 16 vCPUs (AMD EPYC).", "the guest's vibrations by finite differences, in r²SCAN+rVV10, in VASP (72 atoms): 1,246 s on 16 vCPUs (Intel Xeon).", "single points in VASP, with any trials of other spin states, by r²SCAN+rVV10, rev-vdW-DF2, RPBE+D3(0) (1 atoms): 380 s on 8 vCPUs (AMD EPYC).", "single points in VASP, with any trials of other spin states, by r²SCAN+rVV10, HSE06+D3(BJ) (1 atoms): 263 s on 8 vCPUs (AMD EPYC).", "single points in VASP, with any trials of other spin states, by r²SCAN+rVV10 (1 atoms): 141 s on 8 vCPUs (AMD EPYC)."]}